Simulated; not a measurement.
{"formula": "Ta2Sb5S12", "space_group": "C2/m", "property": "plasma frequency and Fermi velocity", "method": {"name": "r²SCAN+rVV10", "program": "The DFT code and BoltzTraP2 26.3.1", "known_error": "In our tests on 28 metals, its plasma frequencies missed the measured ones by 13% in the median and were mostly too high, most of all in the magnets Fe and FeSn, at 1.7 and 2.6 times the measured."}, "notes": ["BoltzTraP2 interpolated the bands from 379 irreducible k-points. The sums over the Fermi surface are at 300 K, without spin–orbit coupling. The plasma frequency is Drude's, unscreened. All electrons are taken to have one mean free path λ, which isn't calculated. Correlations that make electrons heavier are left out."], "structure": {"cell": {"a": 19.659, "b": 6.989, "c": 6.548, "beta": 95.47}, "sites": [["Ta", "4g", 0, 0.2444, 0], ["Sb", "2c", 0, 0, 0.5], ["Sb", "4i", 0.1956, 0, 0.577], ["Sb", "4i", 0.3304, 0, 0.0105], ["S", "4i", 0.0727, 0, 0.1802], ["S", "4i", 0.4309, 0, 0.8045], ["S", "8j", 0.0747, 0.2567, 0.7269], ["S", "8j", 0.2274, 0.2545, 0.2467]], "relaxed_in": "r²SCAN+rVV10", "starting_structure": "a calculated one from the Alexandria database"}, "values": {"plasma_frequency_eV": 1.8, "rms_fermi_velocity_1e5_m_per_s": 3.99, "resistivity_times_mean_free_path_1e-16_ohm_m2": 65.2, "lowest_plasma_frequency_eV": 0.69, "highest_plasma_frequency_eV": 2.73, "resistivity_times_mean_free_path_along_best_axis_1e-16_ohm_m2": 30.6, "resistivity_times_mean_free_path_along_worst_axis_1e-16_ohm_m2": 337}, "ground_state": {"method": "r²SCAN+rVV10", "program": "dft", "energy_above_hull_meV_per_atom": 109, "magnetic_order": "none"}, "notes_on_the_results": {"notes": ["The plasma frequency is 2.73 eV along b, 1.34 at 15° from [10−1] and 0.69 at 33° from the normal to the ab plane, with a root mean square of 1.80. On their own k-mesh, these sums have 0.18 states per eV and atom at the Fermi level.", "The resistivity times λ is 30.6 × 10⁻¹⁶ Ω m² along b, 96.4 at 14° from [10−1] and 337 at 31° from the normal to the ab plane, with a harmonic mean of 65.2."]}, "run_times": {"this_property": ["r²SCAN+rVV10 single point with band energies, 5 runs (19 atoms, 96 k-points): from 15 s (bands at 57 k-points) to 41 s (bands at 320 k-points) on 16 vCPUs (AMD EPYC), summing to 2.6 min.", "BoltzTraP2, band interpolation and Boltzmann transport, 3 runs (19 atoms, 3 bands): from 2 s (57 irreducible k-points) to 2 s (379 irreducible k-points) on 4 vCPUs (AMD EPYC), summing to 6 s.", "Together these used 42 vCPU-minutes."]}}